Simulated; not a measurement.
{"formula": "CaPt3As", "space_group": "I4mm", "property": "optical response and colour of a metal", "method": {"name": "r²SCAN", "program": "dft", "known_error": "In our tests on 21 metals, its reflectance near 633 nm missed the measured one by 4 percentage points in the median, but by 19 to 28 in copper, TiN and AuAl₂, and in an earlier test by 38 in VN."}, "notes": ["The spectrum is that of independent particles, without local fields or spin–orbit coupling. The free electrons' damping isn't calculated, but taken as 0.1 eV. The transitions between bands are smeared by 0.1 eV, and their lifetimes, which would smooth peaks and dips, are left out.", "A reflectance is a flat surface's at normal incidence, and the colour is that of its mirror reflection in daylight. They and ε are means over polarisations. The film is free-standing and has that mean ε, and the sunlight is AM1.5G. The sphere is far smaller than the wavelength, and a value for a range is a mean over photon energy. The dip is the lowest clear local minimum from 390 to 750 nm, and its place is only rough.", "The lowest plasmon is taken as the first energy at which ε₁ rises through zero with an ε₂ under 2, or under 5 if that zero is sharp. The strongest peak of energy loss can lie far higher. Over 8 eV ε₁ often grazes zero, so the plasmon can be many eV wide, and another zero could have counted. Its energy hasn't been tested against measurement."], "values": {"unscreened_plasma_energy_of_free_electrons_eV": 3.76, "least_unscreened_plasma_energy_over_polarisations_eV": 3.5, "polarisation_of_plasmon_and_onset": "along c", "lowest_plasmon_eV": 13.89, "interband_onset_eV": null, "reflectance_percent": {"450 nm": 55, "550 nm": 51, "633 nm": 54, "650 nm": 55}, "permittivity_at_633_nm": {"ε1": -1.2, "ε2": 19}, "dip_in_reflectance": {"wavelength_nm": 520, "reflectance_percent": 46}, "interband_ε2": {"0.5 eV": 68, "0.75 eV": 41, "1 eV": 24, "1.25 eV": 26, "1.5 eV": 29, "2 eV": 19, "3 eV": 13, "5 eV": 5.9}, "plasmonic_quality_−ε1/ε2_at_633_nm": 0.06, "colour_CIELAB": {"L*": 77, "a*": 6, "b*": -3, "C*": 6}, "sunlight_absorbed_by_an_opaque_piece_percent": 43, "daylight_through_a_10_nm_film_percent": 26, "width_of_hyperbolic_range_eV": 0.0, "absorption_of_a_small_sphere_in_water_um2_per_um3": {"400 to 700 nm": 16, "700 to 1350 nm": 5.1}, "mean_interband_ε2_from_800_to_2500_nm": 35}, "structure": {"cell": {"a": 4.052, "c": 11.202}, "sites": [["Ca", "2a", 0, 0, 0], ["Pt", "2a", 0, 0, 0.4211], ["Pt", "4b", 0, 0.5, 0.2538], ["As", "2a", 0, 0, 0.6286]], "relaxed_in": "r²SCAN", "starting_structure": "a calculated one from the Alexandria database"}, "ground_state": {"method": "r²SCAN", "program": "dft", "energy_above_hull_meV_per_atom": 37, "magnetic_order": "none"}, "notes_on_the_results": {"notes": ["The free electrons' plasma energy is 3.76 eV (3.5 across c and 4.2 along c). The plasmon is given for light polarised along c, where the crystal conducts best. That polarisation's ε₁ first rises through zero at 0.41 eV, but with an ε₂ of 97 that is too damped to count as a plasmon. The lowest zero that is sharp, or has little loss, is the plasmon at 13.89 eV.", "Up to 8 eV, the mean ε₂ of the transitions between bands has a local peak of 71 at 0.6 eV. For light polarised along c, the ε₂ of the transitions between bands is already over 1 at 0.3 eV, the lowest energy that is looked at, so no onset is given. A clear window, in which it stays under 1 just above the plasmon, is looked for only where the plasmon lies under 5 eV.", "At 633 nm, depending on the polarisation, it reflects 54% across c and 56% along c, a contrast of 2 points.", "Between 0.5 and 5 eV, a small sphere of it in water absorbs with its most prominent peak at 2.31 eV, where its cross-section for each volume is 17 μm² per μm³ and ε is 0.80 + 12i for the polarisation that absorbs most. By 5 eV that cross-section has risen further, to 62. The sphere's plasmon needs ε₁ near −3.5 and a small ε₂.", "From 7.09 eV to 7.81 eV, ε₁ is negative for one polarisation and positive for another, and that is the widest of several such stretches. But to count as hyperbolic it has to be larger in size than ε₂ in both, and no such range is 0.05 eV wide. Within that stretch it comes nearest at 7.32 eV, where ε is 1.1 + 4.4i across c and −1.0 + 5.5i along c."]}, "run_times": {"this_property": ["r²SCAN single point with independent-particle optics (5 atoms, 800 k-points, 400-point k-mesh for the optics, 89 bands, k·p interpolation between the k-points): 2.0 min on 4 vCPUs (Intel Xeon)."]}}